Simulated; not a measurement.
{"formula": "CsFe2F6", "space_group": "Pnma", "property": "refractive index and optical absorption", "method": {"name": "r²SCAN+U by independent particles, moved to HSE06's gap, without excitons, local fields, phonons or spin–orbit coupling", "program": "dft", "known_error": "We have no test on magnets, and in our tests on 54 other crystals with direct gaps over 1.2 eV, it missed the refractive index measured below the gap by 3% on average."}, "notes": ["In a magnet one shift for all transitions is crude, and those within an ion's own shell, which colour many such crystals, are missing. Its magnetic order, with its orbitals, has less symmetry than the given structure, and so adds to any difference between polarisations. Domains, or warmth, would average that part out.", "The onsets share the error of HSE06's gap. In our tests on 44 magnetic insulators of 3d metals, HSE06 missed the measured gap, mostly an edge of absorption, by 0.7 eV on average, and was usually too wide.", "Coordinates of k are in the reciprocal axes of the conventional cell.", "The remaining notes are on the crystal's structure and ground state.", "In our tests on five chlorides and bromides, the gap in r²SCAN with a U was up to 1.5 eV too narrow. We have tested no fluoride, whose gap may be several eV too narrow.", "r²SCAN+U can choose the wrong magnetic order, or give one to a crystal that really has none."], "structure": {"cell": {"a": 7.196, "b": 7.512, "c": 10.401}, "sites": [["Cs", "4c", 0.0132, 0.25, 0.373], ["Fe", "4a", 0, 0, 0], ["Fe", "4c", 0.2161, 0.25, 0.7355], ["F", "4c", 0.0497, 0.25, 0.0438], ["F", "4c", 0.4538, 0.25, 0.8303], ["F", "8d", 0.142, 0.0213, 0.8442], ["F", "8d", 0.2244, 0.5611, 0.0911]], "relaxed_in": "r²SCAN+U (U = 2.5 eV on Fe)", "starting_structure": "a measured one from the Crystallography Open Database"}, "values": {"refractive_index_at_long_wavelengths": 1.59, "electronic_permittivity": 2.53, "refractive_index_at_589_nm": 1.59, "refractive_index_at_589_nm_by_polarisation": {"along a": 1.59, "along b": 1.58, "along c": 1.62}, "birefringence_at_long_wavelengths": 0.04, "birefringence_at_589_nm": 0.039, "abbe_number": null, "onset_of_direct_absorption_at_1_per_μm_eV": 1.43, "onset_above_band_gap_eV": 0.0, "onset_of_direct_absorption_at_10_per_μm_eV": 1.45, "direct_absorption_at_589_nm_per_μm": 0, "efficiency_of_an_ideal_solar_cell_0.5_μm_thick_by_direct_absorption_percent": 7.8}, "ground_state": {"method": "r²SCAN+U", "program": "dft", "energy_above_hull_meV_per_atom": 0, "magnetic_order": "antiferromagnetic"}, "notes_on_the_results": {"notes": ["Every transition is moved up by 0.60 eV, which makes the least direct gap 1.43 eV, as in HSE06. That is also its band gap.", "The transition across r²SCAN+U's least direct gap, at the zone-boundary point k = (0, 0.5, 0.5), is forbidden or nearly so: its Kane energy 2|p|²/m is under 0.01 eV. No transition at that point up to 3.0 eV higher has a mean Kane energy of 1 eV. But absorption is strong just above that gap, so the transition across the least direct gap doesn't describe the edge.", "Up to 8 eV, the mean ε₂, smoothed by 0.1 eV, has 5 peaks, of which the lowest in energy and the most prominent are 0.38 at 2.7 eV, 0.52 at 3.6 eV, 0.49 at 4.9 eV and 1.4 at 6.1 eV.", "The mean index rises by 0.0696 from 656 to 486 nm, for an Abbe number of 8.6, which doesn't count, since the crystal absorbs at or near those wavelengths.", "Sunlight (AM1.5G) offers 31.7 mA/cm² above the band gap of 1.43 eV, of which a film 500 nm thick on a mirror, with no reflection at its front, absorbs 7.7. With only the radiative loss of a perfect absorber with that gap, a film's efficiency would be 7.8%."]}, "run_times": {"this_property": ["HSE06 single point with band energies (36 atoms, 18 k-points, bands at 7 k-points, spin-polarised): 3.2 min on 32 vCPUs (Intel Xeon).", "r²SCAN+U single point with independent-particle optics (36 atoms, 72 k-points, 36-point k-mesh for the optics, 322 bands, k·p interpolation between the k-points, spin-polarised): 3.1 min on 16 vCPUs (AMD EPYC).", "r²SCAN+U single point with independent-particle optics (36 atoms, 72 k-points, 1 k-point for the optics, 87 empty bands, spin-polarised): 4.3 min on 16 vCPUs (AMD EPYC).", "Together these used 3.7 vCPU-hours."]}}